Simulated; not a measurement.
{"formula": "Sc4NiPd3", "space_group": "P4/mmm", "property": "optical response and colour of a metal", "method": {"name": "r²SCAN", "program": "dft", "known_error": "In our tests on 21 metals, its reflectance near 633 nm missed the measured one by 4 percentage points in the median, but by 19 to 28 in copper, TiN and AuAl₂, and in an earlier test by 38 in VN."}, "notes": ["The spectrum is that of independent particles, without local fields or spin–orbit coupling. The free electrons' damping isn't calculated, but taken as 0.1 eV. The transitions between bands are smeared by 0.1 eV, and their lifetimes, which would smooth peaks and dips, are left out.", "A reflectance is a flat surface's at normal incidence, and the colour is that of its mirror reflection in daylight. They and ε are means over polarisations. The film is free-standing and has that mean ε, and the sunlight is AM1.5G. The sphere is far smaller than the wavelength, and a value for a range is a mean over photon energy. The dip is the lowest clear local minimum from 390 to 750 nm, and its place is only rough.", "The lowest plasmon is taken as the first energy at which ε₁ rises through zero with an ε₂ under 2, or under 5 if that zero is sharp. The strongest peak of energy loss can lie far higher. Over 8 eV ε₁ often grazes zero, so the plasmon can be many eV wide, and another zero could have counted. Its energy hasn't been tested against measurement."], "values": {"unscreened_plasma_energy_of_free_electrons_eV": 6.26, "least_unscreened_plasma_energy_over_polarisations_eV": 6.02, "polarisation_of_plasmon_and_onset": "none, as they are those of the mean ε", "lowest_plasmon_eV": 11.11, "interband_onset_eV": null, "reflectance_percent": {"450 nm": 26, "550 nm": 40, "633 nm": 51, "650 nm": 53}, "permittivity_at_633_nm": {"ε1": -3.7, "ε2": 7.0}, "dip_in_reflectance": {"wavelength_nm": 450, "reflectance_percent": 26}, "interband_ε2": {"0.5 eV": 12, "0.75 eV": 12, "1 eV": 17, "1.25 eV": 8.8, "1.5 eV": 5.6, "2 eV": 6.4, "3 eV": 6.3, "5 eV": 14}, "plasmonic_quality_−ε1/ε2_at_633_nm": 0.53, "colour_CIELAB": {"L*": 70, "a*": 5, "b*": 18, "C*": 19}, "sunlight_absorbed_by_an_opaque_piece_percent": 38, "daylight_through_a_10_nm_film_percent": 54, "width_of_hyperbolic_range_eV": 0.0, "absorption_of_a_small_sphere_in_water_um2_per_um3": {"400 to 700 nm": 28, "700 to 1350 nm": 7.4}, "mean_interband_ε2_from_800_to_2500_nm": 11}, "structure": {"cell": {"a": 3.254, "c": 13.073}, "sites": [["Sc", "2g", 0, 0, 0.1165], ["Sc", "2g", 0, 0, 0.3721], ["Ni", "1c", 0.5, 0.5, 0], ["Pd", "1d", 0.5, 0.5, 0.5], ["Pd", "2h", 0.5, 0.5, 0.2456]], "relaxed_in": "r²SCAN", "starting_structure": "a calculated one from the Alexandria database"}, "ground_state": {"method": "r²SCAN", "program": "dft", "energy_above_hull_meV_per_atom": 4, "magnetic_order": "none"}, "notes_on_the_results": {"notes": ["The free electrons' plasma energy is 6.26 eV (6.4 across c and 6.0 along c). The mean ε₁ first rises through zero at 2.43 eV, but with an ε₂ of 5.6 that is too damped to count as a plasmon. The lowest zero that is sharp, or has little loss, is the plasmon at 11.11 eV.", "Up to 8 eV, the mean ε₂ of the transitions between bands has local peaks of 18 at 0.9 eV and 15 at 4.8 eV. It is already over 1 at 0.3 eV, the lowest energy that is looked at, so no onset is given. A clear window, in which it stays under 1 just above the plasmon, is looked for only where the plasmon lies under 5 eV.", "Between 0.5 and 5 eV, a small sphere of it in water absorbs with its most prominent peak at 2.31 eV, where its cross-section for each volume is 35 μm² per μm³ and ε is −1.3 + 5.4i for the polarisation that absorbs most. The sphere's plasmon needs ε₁ near −3.5 and a small ε₂.", "From 4.77 eV to 4.92 eV, ε₁ is negative for one polarisation and positive for another. But to count as hyperbolic it has to be larger in size than ε₂ in both, and no such range is 0.05 eV wide. Within that stretch it comes nearest at 4.85 eV, where ε is −1.7 + 15i across c and 1.7 + 16i along c."]}, "run_times": {"this_property": ["r²SCAN single point with independent-particle optics (8 atoms, 484 k-points, 242-point k-mesh for the optics, 144 bands, k·p interpolation between the k-points): 2.5 min on 4 vCPUs (AMD EPYC)."]}}